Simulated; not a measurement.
{"formula": "Gd2SiO5", "space_group": "C2/c", "property": "surface energy and band edges", "of": {"face": "(0 0 1)", "termination": "Gd, with O at 0.23 Å beneath it as cut"}, "method": {"name": "r²SCAN on a slab, with HSE06 for the band edges that are marked so", "program": "dft", "known_error": "Magnets with a gap are untested, and on ten faces of other crystals ionisation energies were on average 0.8 eV too low in r²SCAN and 0.4 eV off in HSE06, and up to 1.7 and 1.1 too low."}, "notes": ["The slab was started in the crystal's magnetic order, and no other was tried at the face.", "The band edges are the crystal's own, and leave out the face's states in the gap.", "The moments are sizes, for each element's outermost atoms, however deep those lie. Each is within a sphere whose radius is about 0.4 of its atom's shortest bond, so a change in that bond at the face changes the value by that alone.", "The cut breaks 16.1 Gd–O (2.25 to 2.37 Å) bonds per nm², for the two new faces together.", "The slab's atoms weren't shaken in DFT, so any distortion that orders the orbitals at the face may have been missed. In our tests with a U on six faces whose ions have a choice of orbitals, shaking lowered two surface energies, by 12 and 23%.", "The slab is bare and stoichiometric. A learned potential (PET-OMat, with Tb for Gd) chose its cut and starting positions, from which r²SCAN relaxed it, with its middle held. A reconstruction may have been missed.", "The remaining notes are on the crystal's structure and ground state.", "The gap in r²SCAN is typically 20 to 30% too narrow, by our tests.", "r²SCAN can choose the wrong magnetic order, or give one to a crystal that really has none."], "caution": "Some of these results are doubtful; see the notes after them.", "values": {"surface_energy_J_per_m2": 1.26, "ionisation_energy_eV": 5.62, "electron_affinity_eV": 0.72, "ionisation_energy_hse06_eV": 6.35, "electron_affinity_hse06_eV": 0.05, "gap_at_face_eV": 4.23, "filled_surface_states_above_valence_top_eV": 0.13, "empty_surface_states_below_conduction_bottom_eV": 0.54, "tensile_surface_stress_averaged_over_directions_N_per_m": 0.2, "outer_atoms_move_out_from_slab_middle_A": {"Gd": -0.41}, "moment_within_spheres_of_topmost_atoms_μB": {"Gd": 6.8}, "their_moment_within_spheres_in_the_crystal_μB": {"Gd": 6.85}}, "structure": {"cell": {"a": 14.57, "b": 6.811, "c": 10.578, "beta": 122.15}, "sites": [["Gd", "8f", 0.0369, 0.246, 0.4641], ["Gd", "8f", 0.1422, 0.1253, 0.8338], ["Si", "8f", 0.1806, 0.4102, 0.3089], ["O", "8f", 0.0181, 0.0947, 0.8978], ["O", "8f", 0.0909, 0.4966, 0.6465], ["O", "8f", 0.1186, 0.2138, 0.3174], ["O", "8f", 0.1987, 0.4367, 0.9388], ["O", "8f", 0.2049, 0.1433, 0.6729]], "relaxed_in": "r²SCAN", "starting_structure": "a calculated one from the Open Quantum Materials Database", "slab": {"atoms": 96, "thickness_A": 26.9, "surface_cell": {"a": 6.81, "b": 8.04, "gamma": 115.1}}}, "ground_state": {"method": "r²SCAN", "program": "dft", "energy_above_hull_meV_per_atom": 0, "magnetic_order": "antiferromagnetic"}, "notes_on_the_results": {"notes": ["The lowest of the face's empty states lies only 1.26 eV under the vacuum level, and so may reach well outside the face."]}, "run_times": {"this_property": ["The learned potential PET-OMat, first guess at the structure, which DFT may not use (32 atoms): 8 s on 4 vCPUs (AMD EPYC).", "The learned potential PET-OMat, screening and relaxations of candidate slabs, 4 runs: from 1.9 min (at most 96 atoms, 1 face) to 9.5 min (at most 96 atoms, 12 faces) on 16 vCPUs, summing to 17 min.", "r²SCAN relaxation in a fixed cell, 5 runs (6 k-points, spin-polarised, cell with vacuum): from 60 s (64 atoms, 7 steps) to 3.8 min (96 atoms, 8 steps) on 16 vCPUs, summing to 11 min.", "r²SCAN single point, 10 runs (spin-polarised): from 11 s (32 atoms, 3×3×3 k-mesh) to 3.1 min (64 atoms, 6 k-points, cell with vacuum) on 16 vCPUs, summing to 14 min.", "r²SCAN single point with band energies, 3 runs (spin-polarised): from 10 s (32 atoms, 18 k-points, bands at 1 k-point) to 6.1 min (96 atoms, 9 k-points, bands at 17 k-points, cell with vacuum) on 16 vCPUs, summing to 12 min.", "r²SCAN single point with band energies (32 atoms, 12 k-points, bands at 1 k-point, spin-polarised): 20 s on 4 vCPUs (AMD EPYC).", "HSE06 single point with band energies (32 atoms, 12 k-points, bands at 2 k-points, spin-polarised): 72 s on 16 vCPUs (Intel Xeon).", "HSE06 single point, 2 runs (64 atoms, 4 k-points, spin-polarised, cell with vacuum): 3.4 to 5.6 min each on 16 vCPUs (Intel Xeon).", "Together these used 17 vCPU-hours.", "These runs were for 3 cuts of its faces together."]}}